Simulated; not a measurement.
{"formula": "Ti2CuN", "space_group": "Cmcm", "property": "plasma frequency and Fermi velocity", "method": {"name": "r²SCAN", "program": "The DFT code and BoltzTraP2 26.3.1", "known_error": "In our tests on 28 metals, its plasma frequencies missed the measured ones by 13% in the median and were mostly too high, most of all in the magnets Fe and FeSn, at 1.7 and 2.6 times the measured."}, "notes": ["BoltzTraP2 interpolated the bands from 936 irreducible k-points. The sums over the Fermi surface are at 300 K, without spin–orbit coupling. The plasma frequency is Drude's, unscreened. All electrons are taken to have one mean free path λ, which isn't calculated. Correlations that make electrons heavier are left out."], "values": {"plasma_frequency_eV": 3.25, "rms_fermi_velocity_1e5_m_per_s": 3.36, "resistivity_times_mean_free_path_1e-16_ohm_m2": 16.4, "lowest_plasma_frequency_eV": 2.57, "highest_plasma_frequency_eV": 3.63, "resistivity_times_mean_free_path_along_best_axis_1e-16_ohm_m2": 13.3, "resistivity_times_mean_free_path_along_worst_axis_1e-16_ohm_m2": 28.5}, "structure": {"cell": {"a": 2.963, "b": 15.601, "c": 4.159}, "sites": [["Ti", "4c", 0, 0.104, 0.25], ["Ti", "4c", 0, 0.2886, 0.25], ["Cu", "4c", 0, 0.4586, 0.25], ["N", "4c", 0, 0.6967, 0.25]], "relaxed_in": "r²SCAN", "starting_structure": "a calculated one from the Alexandria database"}, "ground_state": {"method": "r²SCAN", "program": "dft", "energy_above_hull_meV_per_atom": 5, "magnetic_order": "none"}, "notes_on_the_results": {"notes": ["The plasma frequency is 3.63 eV along a, 3.44 along c and 2.57 along b, with a root mean square of 3.25. On their own k-mesh, these sums have 0.43 states per eV and atom at the Fermi level.", "The resistivity times λ is 13.3 × 10⁻¹⁶ Ω m² along a, 13.7 along c and 28.5 along b, with a harmonic mean of 16.4."]}, "run_times": {"this_property": ["r²SCAN single point with band energies (8 atoms, 450 k-points, bands at 170 k-points): 21 s on 4 vCPUs (AMD EPYC).", "r²SCAN single point with band energies, 4 runs (8 atoms, 450 k-points): from 9 s (bands at 362 k-points) to 12 s (bands at 936 k-points) on 16 vCPUs (AMD EPYC), summing to 41 s.", "BoltzTraP2, band interpolation and Boltzmann transport, 3 runs (8 atoms, 4 bands): from 3 s (362 irreducible k-points) to 5 s (936 irreducible k-points) on 4 vCPUs (AMD EPYC), summing to 12 s.", "Together these used 13 vCPU-minutes."]}}